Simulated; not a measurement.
{"formula": "AlSnTaO6", "space_group": "P-31c", "property": "refractive index and optical absorption", "method": {"name": "r²SCAN by independent particles, moved to HSE06's gap, without excitons, local fields, phonons or spin–orbit coupling", "program": "dft", "known_error": "In our tests on 54 crystals with direct gaps over 1.2 eV, it missed the refractive index measured below the gap by 3% on average, while Abbe numbers were about a quarter too high, and absorption near the edge was often only half the measured."}, "notes": ["The onsets share the error of HSE06's gap. In our tests on 35 oxides of early transition metals to which it gave over 4 eV, HSE06's gap was always wider than the measured one, mostly an edge of absorption, by 1.0 eV on average.", "Coordinates of k are in the reciprocal axes of the conventional cell.", "The remaining notes are on the crystal's structure and ground state.", "In a wide-gap oxide of Ti, V, Nb, Ta, Mo or W, the gap in r²SCAN is typically 0 to 15% below the measured edge of absorption, by our tests."], "structure": {"cell": {"a": 4.996, "c": 8.906}, "sites": [["Al", "2c", "1/3", "2/3", 0.25], ["Sn", "2b", 0, 0, 0], ["Ta", "2d", "2/3", "1/3", 0.25], ["O", "12i", 0.0108, 0.35, 0.1327]], "relaxed_in": "r²SCAN", "starting_structure": "a calculated one from the Alexandria database"}, "values": {"refractive_index_at_long_wavelengths": 2.02, "electronic_permittivity": 4.07, "refractive_index_at_589_nm": 2.06, "refractive_index_at_589_nm_by_polarisation": {"across c": 2.08, "along c": 2.01}, "birefringence_at_long_wavelengths": 0.074, "birefringence_at_589_nm": 0.076, "abbe_number": 36, "onset_of_direct_absorption_at_1_per_μm_eV": 5.14, "onset_above_band_gap_eV": 0.77, "onset_of_direct_absorption_at_10_per_μm_eV": 5.38, "direct_absorption_at_589_nm_per_μm": 0, "efficiency_of_an_ideal_solar_cell_0.5_μm_thick_by_direct_absorption_percent": 0.0}, "ground_state": {"method": "r²SCAN", "program": "dft", "energy_above_hull_meV_per_atom": 72, "magnetic_order": "none"}, "notes_on_the_results": {"notes": ["Every transition is moved up by 1.08 eV, which makes the least direct gap 4.68 eV, as in HSE06. The band gap in HSE06 is 4.37 eV, and without phonons nothing is absorbed between the two.", "The transition across r²SCAN's least direct gap, at a point near k = (0.67, −0.33, 0.48), is forbidden or nearly so: its Kane energy 2|p|²/m is under 0.01 eV. The first transition at that point whose mean Kane energy is 1 eV or more lies 1.38 eV higher.", "Direct absorption that is under 1 per μm, but can still matter in a thick piece, begins at the least direct gap of 4.68 eV.", "The polarisations' onsets lie close together: their spread, from where one reaches 1 per μm to where all do, is 0.06 eV.", "Up to 12 eV, the mean ε₂, smoothed by 0.1 eV, has a peak of 6.0 at 7.5 eV."]}, "run_times": {"this_property": ["HSE06 single point with band energies (18 atoms, 48 k-points, bands at 6 k-points): 23 s on 16 vCPUs (AMD EPYC).", "r²SCAN single point with independent-particle optics (18 atoms, 144 k-points, 122 bands, k·p interpolation between the k-points): 55 s on 4 vCPUs (AMD EPYC).", "r²SCAN single point with independent-particle optics (18 atoms, 144 k-points, 1 k-point for the optics, 39 empty bands): 16 s on 4 vCPUs (AMD EPYC).", "Together these used 11 vCPU-minutes."]}}